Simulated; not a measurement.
{"step": "Ru(acac)(CO)* → Ru(acac)* + CO*", "abbreviations": {"acac": "acetylacetonate, C5H7O2"}, "face": "Ru(10-15)", "about": "Part of a network of reactions for the thermal atomic layer deposition of Ru on itself. The slab was cut from the crystal at rev-vdW-DF2's lattice (a = 2.711, c = 4.276 Å), and is 7.2 Å thick, with its lowest 50% of atoms held. It has narrow (0001) terraces, between steps of both close-packed sorts. In rev-vdW-DF2's tests of this slab with Cl, CO and an adatom, a finer k-mesh than the energies' moved an energy of adsorption by up to 0.01 eV (0.6%), a wider cell (where the site was the same) by 0.01 eV (0.6%), and more held layers by 0.13 eV (7.0%), where the percentages are of those energies' mean size.", "method": "Plane-wave PAW DFT in our DFT code. rev-vdW-DF2 made the structures and vibrations, from starts that learned potentials proposed, and r²SCAN+rVV10, optB88-vdW and RPBE are single points on those structures. optB88-vdW is close kin to rev-vdW-DF2, so their agreement shows little, and RPBE has no dispersion, so it binds large fragments too weakly. A star marks what is adsorbed. Each fragment is alone in its cell on a clean face, where a film that grows is crowded and rough. Energies are electronic, with no zero-point energy unless they say so. The slab is Ru100, with its lowest 50 atoms held, in a cell of 1.69 nm² by 25 Å, with a dipole correction. Its k-mesh is 2×2 shifted for structures and 2×2 shifted for energies, which are extrapolated from a Gaussian smearing of 0.2 eV. Each energy had a search for lower electronic states. rev-vdW-DF2's also tested for a magnet, and the other methods have spin only where it found one. Wavenumbers are with the slab held still, so by the reduced mass the stretch of a bond to one of its atoms is too low, by up to about half where that atom is much the lighter. Reactants and products are each at their lowest found, and apart, from runs that aren't among those timed here. Atoms count as bonded within 1.22 times the sum of their covalent radii plus 0.1 Å, and hollows of different stacking aren't told apart.", "search": "The learned potential PET-MAD began 18 scans and 40 guesses with the bonds half made, and refined the lowest, which it also tried at 24 other places. Another learned potential climbed from 32 copies of the lowest tops. DFT tried 2 of the lowest paths, and a lower one may exist. Moves between sites and conformers are taken to be faster than the step. One calculator jumped between all these structures, which is the likely cause of any warning on its trajectory's energy.", "known_errors": ["Against 15 barriers of small molecules on Ru, Rh, Ir and NiAl, derived from measurements (three are those of functionals that match molecular beams, one of them RPBE), the mean absolute error was 0.41 eV (46% of the mean size) in rev-vdW-DF2, 0.50 (55%) in r²SCAN+rVV10, 0.35 (39%) in optB88-vdW and 0.16 (18%) in RPBE. On average rev-vdW-DF2 put the 7 from the gas 0.56 eV (77%) too low, the 5 splittings on the surface 0.29 eV (31%) too low and the 3 recombinations 0.28 eV (22%) too high. In rev-vdW-DF2, 29 differences between them of over 0.2 eV (0.87 on average) were 58% off, and 86% had the right sign. So rev-vdW-DF2 missed our pass mark (0.2 eV and 25%, with differences under 50% off and 85% right in sign). RPBE met it. Trends between faces are barely tested. No measured case had a halogen, a precursor or a large ligand, or was on Mo or a silicide.", "In all 26 whole reactions that were checked against tabulated enthalpies (of metal halides, carbonyls and RuO₄), all four methods put the way from the gaseous precursor to the film too far uphill, by a mean 1.6 to 1.9 eV a molecule (47% to 57% of the mean size). Their spread doesn't show this error, and how it's shared among the steps is unknown.", "A random 162 steps were searched again on PET-MAD alone, about three times as hard and from another seed. In rev-vdW-DF2 its top was over 0.1 eV lower (about 14% of a typical barrier) in 24, and that much higher in 11. Only 10 of the lower ones were converged saddles that lead to the products, and those were at most 0.5 eV lower.", "As a test of the program alone, VASP made r²SCAN+rVV10 single points on the same structures for 1099 steps of smaller fragments without spin. Its barriers differed from our DFT code's by a mean 0.004 eV (0.6% of their mean size), and by at most 0.03."], "outcome": "The top is a saddle that was converged on DFT's forces, with a negative curvature along its mode. DFT relaxations from its two sides gave the structures before and after it. Those could stop at 0.05 eV/Å, so either may be a shelf and no true minimum.", "top_above_the_reactants_eV": {"rev-vdW-DF2": 0.17, "r²SCAN+rVV10": 0.17, "optB88-vdW": 0.14, "RPBE": 0.13, "range": "0.04 eV, 26% of their mean size (0.03 eV without RPBE)"}, "reaction_energy_eV": {"rev-vdW-DF2": -0.11, "r²SCAN+rVV10": -0.19, "optB88-vdW": -0.06, "RPBE": 0.19, "range": "0.38 eV, 276% of their mean size (0.13 eV without RPBE)", "signs": "differ, but only by RPBE's"}, "rates": {"about": "By transition-state theory, at kT/h over the highest in free energy of the top and the two sides, with no tunnelling, diffusion or count of equivalent paths. Where two fragments meet, a constant is per site, and is to be multiplied by both coverages. The adsorbate's atoms vibrate harmonically on a rigid slab, with imaginary modes and those under 50 cm⁻¹ raised to that, which understates the entropy of what is loosely bound.", "°C": [200, 300, 400], "forward": {"rev-vdW-DF2_zero_point_change_to_the_top_eV": -0.01, "rev-vdW-DF2_prefactor_over_the_top_at_300_°C_per_s": "7.2e+12", "log10_rate_constant_per_s": {"rev-vdW-DF2": [11.2, 11.5, 11.7], "r²SCAN+rVV10": [11.1, 11.4, 11.6], "optB88-vdW": [11.5, 11.7, 11.9], "RPBE": [10.3, 10.7, 11.0], "range": [1.2, 1.0, 0.9], "range_without_RPBE": [0.4, 0.3, 0.3]}}, "backward": {"rev-vdW-DF2_zero_point_change_to_the_top_eV": 0.0, "rev-vdW-DF2_prefactor_over_the_top_at_300_°C_per_s": "4.3e+13", "log10_rate_constant_per_s": {"rev-vdW-DF2": [10.7, 11.3, 11.7], "r²SCAN+rVV10": [9.8, 10.5, 11.0], "optB88-vdW": [11.5, 11.9, 12.2], "RPBE": [13.0, 13.1, 13.1], "range": [3.2, 2.6, 2.1], "range_without_RPBE": [1.7, 1.4, 1.2]}}}, "in_rev-vdW-DF2": {"apart": {"Ru(acac)(CO)*": "Ru to 5 Ru; C to 1 Ru (×2); O to 1 Ru (×2); C to 2 Ru", "Ru(acac)*": "Ru to 5 Ru; O to 1 Ru (×2); C to 1 Ru (×2)", "CO*": "C to 3 Ru; O to 2 Ru"}, "along_the_path": {"before": {"eV_against_the_top_on_the_structures_mesh": -0.17, "parting_Ru1–C16_Å": 1.99, "bonded": "Ru to 5 Ru; C to 1 Ru (×2); O to 1 Ru (×2); C to 2 Ru"}, "top": {"eV_against_the_top_on_the_structures_mesh": 0.0, "parting_Ru1–C16_Å": 2.29, "bonded": "Ru to 5 Ru; C to 1 Ru (×3); O to 1 Ru (×2)"}, "after": {"eV_against_the_top_on_the_structures_mesh": -0.15, "parting_Ru1–C16_Å": 3.22, "bonded": "Ru to 5 Ru; C to 1 Ru (×3); O to 1 Ru (×2)"}}, "at_the_top": {"bonds_to_the_slab_Å": {"Ru1–Ru(s)": [2.51, 2.53, 2.58, 2.62, 2.68], "C6–Ru(s)": [2.27], "O7–Ru(s)": [1.96], "C8–Ru(s)": [2.24], "O15–Ru(s)": [2.21], "C16–Ru(s)": [1.94]}, "own_bonds_Å": {"C2–C6": 1.51, "C6–O7": 1.35, "C6–C8": 1.46, "C8–C10": 1.41, "C10–C11": 1.5, "Ru1–O15": 2.1, "C10–O15": 1.32, "Ru1–C16": 2.29, "C16–O17": 1.18}, "bader_charge_e": -0.91, "bader_charges_e": {"Ru1": 0.27, "C2": 0.02, "C6": 0.51, "O7": -0.99, "C8": -0.12, "C10": 0.65, "C11": 0.0, "O15": -1.09, "C16": 0.7, "O17": -1.09}, "work_function_eV": {"clean": 4.87, "with_it": 4.67}, "d_band_centre_of_the_bonded_atoms_when_clean_eV": -1.42, "largest_move_of_a_slab_atom_Å": 0.14, "wavenumbers_cm-1": "154i 45 62 77 93 106 117 137 146 157 172 191 193 205 265 308 335 348 376 390 415 476 505 584 609 807 844 888 966 987 988 1000 1112 1203 1237 1313 1344 1347 1400 1404 1416 1420 1451 1814 2905 2919 2955 2991 3023 3044 3069", "structure_Å": "Ru1 0.00 0.00 0.59; C2 -5.27 -3.40 2.51; H3 -6.20 -3.18 1.97; H4 -5.04 -4.47 2.40; H5 -5.44 -3.18 3.58; C6 -4.15 -2.51 2.01; O7 -4.45 -1.20 1.97; C8 -2.79 -2.97 2.24; H9 -2.69 -3.91 2.79; C10 -1.59 -2.25 2.06; C11 -0.30 -2.74 2.61; H12 -0.36 -3.77 2.99; H13 0.01 -2.07 3.44; H14 0.49 -2.68 1.84; O15 -1.58 -1.06 1.49; C16 1.17 1.59 1.75; O17 1.25 1.51 2.92; Ru(s) -0.78 1.23 -1.48; Ru(s) 0.56 -1.27 -1.50; Ru(s) -2.11 -1.09 -0.66; Ru(s) 1.19 2.24 -0.08; Ru(s) 2.47 -0.16 -0.13; Ru(s) -3.30 -3.38 0.10; Ru(s) -4.65 -0.92 0.04"}}, "notes": ["Whatever has over nine atoms other than H is in a wider cell than the rest. Each energy is taken against its own cell's clean slab.", "In RPBE the top lies below the reactants or the products, so the barrier is only the rise to the higher of those."], "run_times": ["a search for a fragment's poses with the learned potential PET-MAD (117 atoms): 1,190 s on 16 vCPUs (AMD EPYC).", "a search for a step's saddles with the learned potential PET-MAD (117 atoms): 1,271 s on 16 vCPUs (AMD EPYC).", "rev-vdW-DF2 search for a saddle and its ends in our DFT code, with the learned potential PET-MAD choosing the steps, 2 runs (117 atoms): 1,316 to 1,454 s each on 16 vCPUs (AMD EPYC, Intel Xeon).", "rev-vdW-DF2 relaxation of a slab in our DFT code (100 atoms): 60 s on 16 vCPUs (AMD EPYC).", "rev-vdW-DF2 single point on a slab in our DFT code, with a search for lower electronic states, 3 runs (100 to 117 atoms): 44 to 1,149 s each on 16 vCPUs (AMD EPYC, Intel Xeon).", "r²SCAN+rVV10 single point on a slab in our DFT code, with a search for lower electronic states, 2 runs (100 to 117 atoms): 226 to 483 s each on 16 vCPUs (AMD EPYC).", "optB88-vdW single point on a slab in our DFT code, with a search for lower electronic states, 2 runs (100 to 117 atoms): 54 to 120 s each on 16 vCPUs (AMD EPYC).", "RPBE single point on a slab in our DFT code, with a search for lower electronic states, 2 runs (100 to 117 atoms): 59 to 67 s each on 16 vCPUs (AMD EPYC, Intel Xeon).", "searches for saddles and their ends with a learned potential, and not DFT (117 atoms): 65 s on one shared H100.", "rev-vdW-DF2 force constants of an adsorbate by finite differences in our DFT code, 3 runs (117 atoms): 1,172 to 1,382 s each on 16 vCPUs (AMD EPYC)."]}